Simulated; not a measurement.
{"what": "Modifying a surface, as before an etch: added HBr, on bare monoclinic WO₃(001)", "coverage": "3 HBr molecules in the cell, which is 2.8 per nm², or 3/2 for each (1×1) cell of the unreconstructed face", "series": "The coverage changes, through 1, 2, 3, 4 and 6 in the cell.", "method": "Plane-wave PAW DFT in our DFT code, with a smooth cutoff centred on 570 eV, a Γ-centred 2×2 mesh, a dipole correction, and Gaussian smearing of 0.02 eV, extrapolated to zero. Slabs and gases were relaxed in r²SCAN+rVV10. RPBE, rev-vdW-DF2 and HSE06 are single points on the r²SCAN+rVV10 structures and lattice, and of those only rev-vdW-DF2 has dispersion. The cell keeps the untreated lattice, so a modified layer can be strained. Energies have no zero-point, thermal or spin–orbit terms, and none is a barrier. Each slab's energy had a search for lower electronic states, spin-polarised ones included (a lighter one in HSE06). Each gas is the lowest of a few shapes, in each functional's own lowest spin, which needn't be the measured ground state.", "starting_surface": "W₃₂O₉₆, over 108.5 Å². The slab was cut from the bulk crystal, with 4 layers of octahedra, of which the lowest 2 are held. Half of the outer W keep their upright O. Its back is bare and relaxed. The crystal's relaxed lattice is up to 2.5% from the measured one (Acta Cryst. B 25, 1420), and the slab's W planes lie 3 to 4% further apart than in that relaxed crystal.", "search": "Basin hopping with short anneals, on the learned potentials PET-MAD-XS and PET-MAD-S (1.6), which have no spin, tried 5,091 structures, with the added atoms on the surface, in its bonds and beneath it. The lowest structures with other added elements were also tried here, first on a learned potential. The surface's own atoms could move, but none was added or lost. A structure didn't count if a molecule had come off (but for a hydride that hydrogen bonds hold), if two like added atoms had bonded, if one lay among the held atoms, or if it stood over 6 Å above the starting top. DFT calculated 16 of them and relaxed 10, with PET-MAD-S choosing the optimiser's steps. The lowest in this cell needn't be the real surface's form, nor one that it can reach.", "known_errors": "This surface's values haven't been checked against measurements. On elemental metals, r²SCAN+rVV10 overbound 14 measured adatoms by a mean 12% of their bonds (0.41 eV), and RPBE erred by 5%. Against nine measured enthalpies of reactions among main-group gases, the bare electronic energies were off by a mean 2% (0.16 eV) in r²SCAN+rVV10, 8% in RPBE, 5% in rev-vdW-DF2 and 2% in HSE06. Against four of tungsten's fluorides, which also lack spin–orbit coupling, r²SCAN+rVV10 overbound by a mean 7% (0.9 eV). Removal energies haven't been checked against measurements, and aren't etch rates. They can jump by several eV between coverages, with how well the hole heals. Of about 1,600 whose remaining atoms another calculation also reached, a fifth were over 10% lower with the rest in its lowest known form. RPBE's removal energies can be far below the others'. In one test each on Si, TiN and HfO₂, relaxing the slabs in RPBE at its own volume raised them by 1, 5 and 19% (up to 0.65 eV), which closed under a fifth of that difference. A second search, twice as hard and from another seed, ended over 0.05 eV a cell above or below the first in 3 of 78 plain overlayers, and in 33 of 76 rebuilt layers. Those 33 differed by a median 3% of the mean reaction energy (0.04 eV), and four by over 10%. On the same structures and one k-point, VASP differed from our DFT code by a mean 0.7% in both 173 reaction energies (0.01 eV) and 100 removal energies (0.03 eV).", "lowest_structure_in_r²SCAN+rVV10": "The added atoms lie on the surface, and break none of its back bonds. Still whole: 0 of the 3 HBr. Formed, and still on the surface: 1 H₂O (1 bonded to an atom of the surface).", "reaction_energies_eV (negative is downhill)": [{"reaction": "HBr(g) → HBr(surface, split or whole)", "mean_from_the_starting_surface": {"r²SCAN+rVV10": -0.99, "RPBE": 0.02, "rev-vdW-DF2": -0.81, "HSE06": -0.49}, "methods_on_its_sign": "too near zero to tell", "mean_from_2_to_3_in_the_cell": {"r²SCAN+rVV10": -1.01, "RPBE": 0.02, "rev-vdW-DF2": -0.82, "HSE06": -0.53}}], "taking_off_an_atom": {"about": "The energy to take one atom of the surface into the gas, alone or with ligands from within 5 Å. PET-MAD-S ranked up to 12 unlike atoms that have enough within that reach, mostly with only their own and the nearest others, and DFT relaxed what the easiest of those left behind. That had no further search, so each value is an upper bound on its reaction's energy in this cell. A lone atom was taken from a modified site. Bonds and moves are net changes, since a like atom can drop into the hole. Only these products were tried.", "from_this_surface": [{"leaves_as": "WO₂Br₂(g)", "its_unpaired_electrons_in_r²SCAN+rVV10": 0, "energy_eV": {"r²SCAN+rVV10": 4.25, "RPBE": 0.82, "rev-vdW-DF2": 3.64, "HSE06": 2.53}, "methods_on_the_sign": "they agree", "bonds_cut": {"W–O": 5, "W–Br": 1}, "its_ligands": "It had 3 of its 4 ligands, and took 1 from other atoms.", "atoms_tried": 6, "largest_move_of_the_rest_Å": 1.42}, {"leaves_as": "H₂O(g)", "its_unpaired_electrons_in_r²SCAN+rVV10": 0, "energy_eV": {"r²SCAN+rVV10": 1.3, "RPBE": 0.4, "rev-vdW-DF2": 1.09, "HSE06": 0.91}, "methods_on_the_sign": "they agree", "bonds_cut": {"W–O": 1}, "its_ligands": "It had 2 of its 2 ligands already.", "atoms_tried": 12, "largest_move_of_the_rest_Å": 0.28}]}, "the_modified_layer": {"about": "All in r²SCAN+rVV10, as means over each group. For the surface's own atoms, two numbers are the values before and after the modification. Bonds are judged by distance. A back bond joins two of the starting surface's atoms, other than H and terminal groups, and counts as broken once it's 25% longer or another atom has gone into it. ICOHP (more negative for a stronger covalent bond, and not a bond energy) and the bond order ICOBI come from our DFT code's own, still provisional projection, and compare only between bonds of the same elements. Bader's charges are left out where their basins are in doubt. Löwdin's depend on the projection, and show only trends.", "added_atoms": [{"atoms": "3 Br, bonded to 1 W", "height_over_those_Å": 2.54, "Bader_charge_e": -0.46, "Löwdin_charge_e": -0.28, "Br–W": {"length_Å": 2.558, "range_Å": [2.45, 2.67], "ICOHP_eV": -3.67, "ICOBI": 0.69}}, {"atoms": "3 H, bonded to 1 O", "height_over_those_Å": 0.32, "Bader_charge_e": 0.62, "Löwdin_charge_e": 0.4, "H–O": {"length_Å": 0.988, "ICOHP_eV": -8.82, "ICOBI": 0.71}}], "lowest_and_highest_added_atom_over_the_starting_top_Å": [0.06, 0.44], "mean_distance_to_the_nearest_like_added_atom_Å": {"H": 2.86, "Br": 4.01}, "the_surface's_atoms": [{"atoms": "1 O, bonded to 1 H of the added atoms", "rise_Å": -0.21, "Bader_charge_e": [-0.8, -1.08], "change_of_Löwdin_charge_e": -0.16}, {"atoms": "1 O, bonded to 2 H of the added atoms", "rise_Å": -0.2, "Bader_charge_e": [-0.79, -1.21], "change_of_Löwdin_charge_e": -0.26}, {"atoms": "3 W, bonded to 1 Br of the added atoms", "rise_Å": -0.1, "Bader_charge_e": [3.12, 3.05], "change_of_Löwdin_charge_e": -0.14, "back_bonds_an_atom": {"before": 5.0, "kept": 5.0}, "kept_back_bonds": {"to": "O", "length_Å": [1.903, 1.9], "ICOHP_eV": [-7.01, -7.02], "ICOBI": [0.899, 0.907]}}], "broken_back_bonds_in_the_cell": 0}, "levels_eV": {"about": "The edges are the highest filled and lowest empty levels on the mesh, from the vacuum over the top face. The whole slab's are often states of its untreated back, so the upper half's take only levels with a third or more of their weight above about the starting slab's middle, and can jump by 1 eV or more as a level crosses that share. They are a thin slab's, which may be surface states, and aren't the bulk's ionisation energy or electron affinity.", "edges": {"r²SCAN+rVV10": {"before": {"whole_slab": [-8.25, -6.91], "upper_half": [-8.25, -6.83]}, "after": {"whole_slab": [-7.35, -7.0], "upper_half": [-7.35, -6.35]}}, "HSE06": {"before": {"whole_slab": [-9.0, -6.79], "upper_half": [-9.0, -6.71]}, "after": {"whole_slab": [-7.83, -6.91], "upper_half": [-7.83, -6.22]}}}, "rise_of_the_vacuum_level_over_the_held_atoms'_potential": {"r²SCAN+rVV10": 0.08, "RPBE": 0.07, "rev-vdW-DF2": -0.01, "HSE06": 0.11}}, "other_structures": {"others_that_r²SCAN+rVV10_relaxed_to_within_0.01_to_0.2_eV_a_cell": 1, "some_with_other_sites_or_bonds (which needn't be the next lowest)": [{"r²SCAN+rVV10_energy_above_this_one_eV_a_cell": 1.27, "added_atoms": "3 Br bonded to 1 W; 3 H bonded to 1 O. Broken bonds of the surface's own: 1."}]}, "structure": {"about": "Relaxed in r²SCAN+rVV10, in Cartesian Å, and without its 100 deepest atoms.", "cell": [[10.416, 0.0, 0.0], [-0.042, 10.416, 0.0], [0.0, 0.0, 35.0]], "added": ["Br 6.64 8.69 18.28", "Br 9.38 1.27 18.11", "H 4.82 7.16 17.99", "Br 9.72 6.15 17.99", "H 7.77 2.56 17.97", "H 3.26 7.04 17.90"], "others": ["O 1.43 3.52 17.73", "O 4.10 6.60 17.64", "O 7.01 3.13 17.63", "O 1.79 8.29 17.62", "W 1.80 3.50 16.08", "O 3.28 2.37 16.07", "O 2.82 10.29 16.07", "O 5.33 4.66 16.04", "W 1.63 8.85 16.01", "O 0.11 9.85 16.00", "O 2.78 5.10 15.93", "W 6.83 3.67 15.90", "O 7.99 5.04 15.87", "O 7.91 10.28 15.86", "W 7.00 8.73 15.86", "O 8.40 7.67 15.82", "O 5.78 7.22 15.58", "O 5.32 9.84 15.57", "O 0.67 2.01 15.52", "W 9.53 1.05 15.46", "W 9.66 6.07 15.44", "O 0.24 4.56 15.44", "O 5.74 2.04 15.42", "O 8.38 2.46 15.41", "W 4.21 6.24 15.40", "O 0.60 7.28 15.36", "W 4.32 0.90 15.34", "O 3.16 7.70 15.33"]}, "run_times": ["r²SCAN+rVV10 relaxation of the starting surface in our DFT code, with other functionals' single points (128 atoms): 674 s on 16 vCPUs (AMD EPYC).", "r²SCAN+rVV10 relaxations of a gas in our DFT code, with other functionals' single points, 3 runs (2 to 5 atoms): 236 to 800 s each on 8 vCPUs (AMD EPYC, AMD EPYC 9755).", "relaxations with the treatment undone, on the learned potential PET-MAD-S (1.6): 33 s on 16 vCPUs (Intel Xeon 6975P-C).", "HSE06 single points in our DFT code, from r²SCAN+rVV10's states, 2 runs (128 to 134 atoms): 51 to 133 s each on one H100.", "basin hopping on the learned potentials PET-MAD-XS and PET-MAD-S (1.6), 2 runs (134 atoms): 1,941 to 2,037 s each on 16 vCPUs (AMD EPYC, Intel Xeon).", "r²SCAN+rVV10 relaxations of a coverage's candidates in our DFT code, with other functionals' single points (134 atoms): 5,573 s on 16 vCPUs (AMD EPYC).", "relaxations with a learned potential, and not DFT (134 atoms): 2 s on one shared H100.", "r²SCAN+rVV10 relaxations of the surfaces that products leave behind, in our DFT code, with other functionals' single points (131 atoms): 3,950 s on 16 vCPUs (Intel Xeon 6975P-C)."]}